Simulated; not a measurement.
{"material": "Ag(111) on Nb₂O₅(111) (B-type pentoxide structure)", "family": "metal films on oxides and halides", "design": {"metal": "Ag(111)", "substrate": "Nb2O5(111)"}, "interface": "Ag(111) on Nb₂O₅(111) (B-type pentoxide structure)", "metal_structure": "fcc", "model": "A clean film on a clean face, at 0 K. It is strained to a common cell with at least six of its atoms to a layer, and never to a smaller one or a multiple of that, even where the two lattices match, so it usually meets the face at many different sites. The work of adhesion is the work to part them, or twice the metal's surface energy if that is less. The contact angle follows from it by the Young–Dupré equation.", "method": "r²SCAN+rVV10 with PAW at 450 eV, in the DFT code. The learned potential PET-MAD searched for the face's reconstruction and the film's placing, and DFT relaxed the lowest that it found, with the ceramic's lower half held and the film's outer layers rigid. There is no dipole correction. Each material's crystal and surface energy, and an insulator's band edges, were calculated once beforehand, and aren't among this design's timed runs.", "check_against_measurements": {"summary": "The work of adhesion was compared with published wetting, mostly read at second hand (Harding 1970, Ogino 1973, Li 1992, Gladkikh 2015, and others). Nearly all is of liquid drops, whose works were divided by 0.78, the median ratio of the liquids' measured tensions to the calculated surface energies. On 46 pairs, changes were 0.73 J/m² off, against 0.84 for predicting none, but changes of substrate alone were no better than predicting none, and Fe, Co and Ni on silica came out about 1 J/m² too low. So the least change is supported only for a change of metal. A single contact angle, fitted to all pairs, does better, at 0.60. Pairs that reacted in the laboratory were left out, though some are allowed here, such as Ti on MgO. The angle was not scored, and the height and the barrier are unchecked. Three pairs that were found later, on Y₂O₃ and BaTiO₃, were missed by 0.4 to 0.6 J/m², and leave those figures nearly as they are. Only 16 of the listed crystals were compared, so the rest are unchecked, as are films of Sb, Bi and compounds.", "properties": {"work of adhesion": {"bar": "missed, with an error in a change of 0.73 J/m² where at most 0.45 was allowed, and 73% of signs right where 80% were needed", "least_change_taken_as_resolved": "0.8 J/m²"}}, "failed": {"a work of adhesion's change between two substrates": "an error in a change of 0.68 J/m², against a bar of 0.45 and 0.60 for predicting no change"}}, "warnings": ["A barrier below about 1 eV may be no barrier at all, since r²SCAN's Fermi level stops near its own conduction edge, which lies up to 0.8 eV below HSE06's.", "There is no Hubbard U, and no spin unless the metal is a magnet, so electrons that pass to the oxide's cations are poorly described."], "work_of_adhesion_J_per_m2": 0.62, "work_to_part_J_per_m2": 0.62, "work_to_part_before_sides_relax_J_per_m2": 0.83, "work_to_part_by_PET_MAD_J_per_m2": 0.38, "contact_angle_degrees": 120, "metal_surface_energy_J_per_m2": 1.24, "ceramic_surface_energy_mean_of_both_faces_J_per_m2": 0.99, "first_layer_above_highest_ceramic_atom_angstrom": 2.03, "first_layer_to_nearest_ceramic_atom": {"Ag–O": {"least_angstrom": 2.29, "mean_angstrom": 2.77}, "Ag–Nb": {"least_angstrom": 3.0, "mean_angstrom": 3.59}}, "in_the_top_angstrom_of_a_cell_of_the_bare_face": "5 O and 2 Nb", "area_angstrom2": 100.8, "film_principal_strains": [0.0439, -0.0412], "angle_as_laid_between_film_shortest_in_plane_bond_and_face_shortest_repeat_degrees": 10.1, "k_mesh": [4, 2, 1], "electron_barrier_with_HSE06_edges_eV": 0.58, "ceramic_HSE06_gap_on_its_mesh_eV": 4.18, "barrier_range_over_the_middle_atoms_eV": 0.35, "barrier_definition": "The bulk's HSE06 conduction edge, lined up on the electrostatic potential at the slab's middle atoms, less the slab's r²SCAN+rVV10 Fermi level. The range is the span of those atoms' line-ups. That span is between single sites of a thin, relaxed slab, and isn't the mean's error. In 173 test designs the innermost atoms alone moved the mean by at most about 0.25 eV.", "bulk_HSE06_and_r2SCAN_edges_seconds_on_16_CPUs": 34, "crystals": ["Nb₂O₅ is indexed in C2/c, with a = 12.775 Å, b = 4.868 Å, c = 5.549 Å, β = 105.1°, as DFT relaxed it. It started from the Crystallography Open Database's entry 1528678, which PET-MAD relaxed first."], "structure_relaxed_by_PET_MAD": {"cell_angstrom": [[-0.386, 7.371, 0.0], [-13.671, 0.0, 0.0], [0.0, 0.0, 29.77]], "elements": ["O", "O", "O", "O", "O", "O", "O", "O", "Nb", "Nb", "Nb", "Nb", "O", "O", "O", "O", "Nb", "Nb", "Nb", "Nb", "O", "O", "O", "O", "O", "O", "O", "O", "O", "O", "O", "O", "O", "O", "O", "O", "Nb", "Nb", "Nb", "Nb", "O", "O", "O", "O", "Nb", "Nb", "Nb", "Nb", "O", "O", "O", "O", "O", "O", "O", "O", "O", "O", "O", "O", "O", "O", "O", "O", "Nb", "Nb", "Nb", "Nb", "O", "O", "O", "O", "Nb", "Nb", "Nb", "Nb", "O", "O", "O", "O", "O", "O", "O", "O", "Ag", "Ag", "Ag", "Ag", "Ag", "Ag", "Ag", "Ag", "Ag", "Ag", "Ag", "Ag", "Ag", "Ag", "Ag", "Ag", "Ag", "Ag", "Ag", "Ag", "Ag", "Ag", "Ag", "Ag", "Ag", "Ag", "Ag", "Ag", "Ag", "Ag", "Ag", "Ag", "Ag", "Ag", "Ag", "Ag", "Ag", "Ag", "Ag", "Ag", "Ag", "Ag", "Ag", "Ag", "Ag", "Ag", "Ag", "Ag", "Ag", "Ag", "Ag", "Ag", "Ag", "Ag", "Ag", "Ag"], "positions_angstrom": [[-4.258, 1.034, 5.5], [-11.094, 1.034, 5.5], [-13.674, 7.089, 5.932], [-6.838, 7.089, 5.932], [-6.268, 2.934, 6.226], [-13.104, 2.934, 6.226], [-2.388, 2.813, 6.386], [-9.224, 2.813, 6.386], [-4.377, 2.632, 6.434], [-11.212, 2.632, 6.434], [-4.729, 6.618, 6.453], [-11.564, 6.618, 6.453], [-4.43, 4.895, 5.97], [-11.265, 4.895, 5.97], [-1.076, 5.018, 7.196], [-7.912, 5.018, 7.196], [-0.902, 3.211, 7.415], [-7.738, 3.211, 7.415], [-1.027, 6.946, 7.417], [-7.863, 6.946, 7.417], [-2.923, 7.046, 7.075], [-9.759, 7.046, 7.075], [-5.725, 6.429, 7.998], [-12.56, 6.429, 7.998], [-4.505, 2.026, 8.12], [-11.34, 2.026, 8.12], [-0.257, 1.318, 8.31], [-7.093, 1.318, 8.31], [-6.296, 3.811, 9.027], [-13.131, 3.811, 9.027], [-2.051, 3.158, 9.089], [-8.887, 3.158, 9.089], [-1.093, 6.174, 9.51], [-7.928, 6.174, 9.51], [-3.977, 5.498, 9.834], [-10.812, 5.498, 9.834], [-5.89, 5.501, 9.843], [-12.725, 5.501, 9.843], [-5.727, 1.869, 9.9], [-12.562, 1.869, 9.9], [-5.386, 0.139, 10.266], [-12.221, 0.139, 10.266], [-2.51, 0.739, 10.394], [-9.345, 0.739, 10.394], [-2.522, 6.37, 10.747], [-9.373, 6.386, 10.739], [-2.351, 2.725, 10.787], [-9.264, 2.809, 10.784], [-4.299, 2.691, 10.861], [-11.166, 2.785, 10.815], [-0.37, 2.099, 11.136], [-7.223, 2.118, 11.188], [-6.26, 5.111, 11.608], [-13.101, 5.051, 11.598], [-1.997, 4.408, 11.687], [-8.832, 4.462, 11.688], [-1.201, 6.906, 12.376], [-8.079, 6.979, 12.381], [-3.821, 6.181, 12.464], [-10.661, 6.192, 12.517], [-2.472, 1.74, 12.899], [-9.382, 1.861, 12.647], [-5.489, 1.206, 13.426], [-12.065, 1.287, 13.323], [-0.344, 1.22, 13.29], [-7.404, 1.377, 13.175], [-0.567, 4.959, 13.227], [-7.375, 5.1, 13.254], [-0.415, 3.172, 13.622], [-7.191, 3.308, 13.592], [-4.114, 3.604, 14.363], [-10.732, 3.488, 14.565], [-3.856, 1.769, 14.101], [-10.433, 1.695, 14.167], [-3.932, 5.649, 14.14], [-10.783, 5.6, 14.179], [-5.938, 5.682, 14.324], [-12.769, 5.436, 14.306], [-2.06, 5.324, 14.471], [-8.864, 5.436, 14.49], [-0.602, 0.761, 14.981], [-8.382, 1.226, 14.76], [-3.877, 7.434, 14.984], [-10.973, 7.279, 15.097], [-11.207, 6.562, 17.315], [-10.49, 11.262, 17.19], [-9.308, 8.649, 17.191], [-14.179, 7.1, 17.101], [-13.054, 4.46, 17.139], [-12.342, 9.207, 17.275], [-17.162, 7.622, 17.256], [-15.993, 4.97, 17.146], [-15.303, 9.724, 17.091], [-20.066, 8.142, 17.197], [-18.992, 5.493, 17.234], [-18.233, 10.258, 17.123], [-21.903, 5.985, 17.131], [-21.162, 10.753, 17.162], [-10.96, 8.257, 19.578], [-9.842, 5.603, 19.55], [-9.12, 10.341, 19.538], [-13.961, 8.779, 19.541], [-12.856, 6.166, 19.526], [-12.106, 10.907, 19.562], [-16.881, 9.302, 19.531], [-15.765, 6.662, 19.52], [-15.044, 11.4, 19.513], [-19.836, 9.833, 19.546], [-18.73, 7.191, 19.583], [-17.601, 4.563, 19.539], [-21.681, 7.706, 19.536], [-20.586, 5.084, 19.556], [-10.735, 9.939, 21.917], [-9.62, 7.306, 21.917], [-8.506, 4.674, 21.917], [-13.692, 10.465, 21.917], [-12.578, 7.833, 21.917], [-11.463, 5.2, 21.917], [-16.649, 10.992, 21.917], [-15.534, 8.359, 21.917], [-14.42, 5.727, 21.917], [-19.606, 11.518, 21.917], [-18.492, 8.886, 21.917], [-17.377, 6.253, 21.917], [-21.448, 9.412, 21.917], [-20.334, 6.78, 21.917], [-11.22, 6.78, 24.27], [-10.492, 11.518, 24.27], [-9.378, 8.886, 24.27], [-14.177, 7.306, 24.27], [-13.063, 4.674, 24.27], [-12.335, 9.412, 24.27], [-17.134, 7.833, 24.27], [-16.02, 5.2, 24.27], [-15.292, 9.939, 24.27], [-20.091, 8.359, 24.27], [-18.977, 5.727, 24.27], [-18.249, 10.465, 24.27], [-21.934, 6.253, 24.27], [-21.206, 10.992, 24.27]]}, "structure_relaxed_by_DFT": {"cell_angstrom": [[-0.386, 7.371, 0.0], [-13.671, 0.0, 0.0], [0.0, 0.0, 29.77]], "elements": ["O", "O", "O", "O", "O", "O", "O", "O", "Nb", "Nb", "Nb", "Nb", "O", "O", "O", "O", "Nb", "Nb", "Nb", "Nb", "O", "O", "O", "O", "O", "O", "O", "O", "O", "O", "O", "O", "O", "O", "O", "O", "Nb", "Nb", "Nb", "Nb", "O", "O", "O", "O", "Nb", "Nb", "Nb", "Nb", "O", "O", "O", "O", "O", "O", "O", "O", "O", "O", "O", "O", "O", "O", "O", "O", "Nb", "Nb", "Nb", "Nb", "O", "O", "O", "O", "Nb", "Nb", "Nb", "Nb", "O", "O", "O", "O", "O", "O", "O", "O", "Ag", "Ag", "Ag", "Ag", "Ag", "Ag", "Ag", "Ag", "Ag", "Ag", "Ag", "Ag", "Ag", "Ag", "Ag", "Ag", "Ag", "Ag", "Ag", "Ag", "Ag", "Ag", "Ag", "Ag", "Ag", "Ag", "Ag", "Ag", "Ag", "Ag", "Ag", "Ag", "Ag", "Ag", "Ag", "Ag", "Ag", "Ag", "Ag", "Ag", "Ag", "Ag", "Ag", "Ag", "Ag", "Ag", "Ag", "Ag", "Ag", "Ag", "Ag", "Ag", "Ag", "Ag", "Ag", "Ag"], "positions_angstrom": [[-4.258, 1.034, 5.5], [-11.094, 1.034, 5.5], [-13.674, 7.089, 5.932], [-6.838, 7.089, 5.932], [-6.268, 2.934, 6.226], [-13.104, 2.934, 6.226], [-2.388, 2.813, 6.386], [-9.224, 2.813, 6.386], [-4.377, 2.632, 6.434], [-11.212, 2.632, 6.434], [-4.729, 6.618, 6.453], [-11.564, 6.618, 6.453], [-4.43, 4.895, 5.97], [-11.265, 4.895, 5.97], [-1.076, 5.018, 7.196], [-7.912, 5.018, 7.196], [-0.902, 3.211, 7.415], [-7.738, 3.211, 7.415], [-1.027, 6.946, 7.417], [-7.863, 6.946, 7.417], [-2.923, 7.046, 7.075], [-9.759, 7.046, 7.075], [-5.725, 6.429, 7.998], [-12.56, 6.429, 7.998], [-4.505, 2.026, 8.12], [-11.34, 2.026, 8.12], [-0.257, 1.318, 8.31], [-7.093, 1.318, 8.31], [-6.296, 3.811, 9.027], [-13.131, 3.811, 9.027], [-2.051, 3.158, 9.089], [-8.887, 3.158, 9.089], [-1.093, 6.174, 9.51], [-7.928, 6.174, 9.51], [-3.977, 5.498, 9.834], [-10.812, 5.498, 9.834], [-5.89, 5.501, 9.843], [-12.725, 5.501, 9.843], [-5.727, 1.869, 9.9], [-12.562, 1.869, 9.9], [-5.386, 0.139, 10.266], [-12.221, 0.139, 10.266], [-2.51, 0.739, 10.394], [-9.345, 0.739, 10.394], [-2.53, 6.38, 10.763], [-9.377, 6.392, 10.757], [-2.358, 2.731, 10.812], [-9.258, 2.803, 10.801], [-4.3, 2.697, 10.846], [-11.165, 2.784, 10.802], [-0.364, 2.117, 11.103], [-7.208, 2.123, 11.152], [-6.264, 5.109, 11.584], [-13.107, 5.061, 11.575], [-1.995, 4.414, 11.657], [-8.825, 4.457, 11.654], [-1.21, 6.911, 12.336], [-8.079, 6.972, 12.337], [-3.842, 6.253, 12.367], [-10.662, 6.203, 12.438], [-2.42, 1.813, 12.888], [-9.366, 1.897, 12.662], [-5.511, 1.223, 13.492], [-12.076, 1.304, 13.317], [-0.363, 1.231, 13.275], [-7.392, 1.369, 13.189], [-0.591, 4.974, 13.241], [-7.403, 5.11, 13.257], [-0.362, 3.197, 13.614], [-7.215, 3.316, 13.581], [-4.202, 3.701, 14.083], [-10.807, 3.568, 14.411], [-3.862, 1.869, 14.113], [-10.467, 1.738, 14.184], [-3.975, 5.703, 14.054], [-10.817, 5.607, 14.113], [-5.983, 5.749, 14.284], [-12.815, 5.535, 14.273], [-2.094, 5.315, 14.412], [-8.884, 5.458, 14.447], [-0.636, 0.74, 14.938], [-8.35, 1.173, 14.743], [-3.861, 7.433, 14.872], [-10.968, 7.275, 15.014], [-11.211, 6.521, 17.191], [-10.474, 11.254, 17.039], [-9.345, 8.657, 17.065], [-14.149, 7.067, 17.016], [-13.052, 4.428, 17.015], [-12.312, 9.194, 17.104], [-17.132, 7.587, 17.125], [-15.996, 4.946, 16.987], [-15.296, 9.714, 16.977], [-20.068, 8.121, 17.033], [-18.977, 5.461, 17.068], [-18.211, 10.202, 16.935], [-21.901, 5.98, 17.016], [-21.152, 10.732, 17.014], [-10.954, 8.254, 19.411], [-9.824, 5.597, 19.387], [-9.105, 10.339, 19.37], [-13.945, 8.78, 19.362], [-12.85, 6.156, 19.38], [-12.092, 10.903, 19.391], [-16.879, 9.294, 19.368], [-15.762, 6.655, 19.362], [-15.045, 11.394, 19.344], [-19.816, 9.825, 19.362], [-18.729, 7.181, 19.399], [-17.592, 4.549, 19.352], [-21.666, 7.706, 19.359], [-20.568, 5.071, 19.372], [-10.726, 9.948, 21.709], [-9.612, 7.315, 21.709], [-8.498, 4.682, 21.709], [-13.683, 10.474, 21.709], [-12.569, 7.841, 21.709], [-11.454, 5.209, 21.709], [-16.64, 11.001, 21.709], [-15.526, 8.368, 21.709], [-14.412, 5.735, 21.709], [-19.597, 11.527, 21.709], [-18.483, 8.894, 21.709], [-17.369, 6.262, 21.709], [-21.44, 9.421, 21.709], [-20.326, 6.788, 21.709], [-11.212, 6.788, 24.062], [-10.483, 11.527, 24.062], [-9.369, 8.894, 24.062], [-14.169, 7.315, 24.062], [-13.054, 4.682, 24.062], [-12.326, 9.421, 24.062], [-17.126, 7.841, 24.062], [-16.011, 5.209, 24.062], [-15.283, 9.948, 24.062], [-20.083, 8.368, 24.062], [-18.968, 5.735, 24.062], [-18.24, 10.474, 24.062], [-21.925, 6.262, 24.062], [-21.197, 11.001, 24.062]]}, "run_times": ["search of a film's placings with PET-MAD (140 atoms): 106 s on 16 vCPUs (AMD EPYC).", "r²SCAN+rVV10 relaxation of a slab, 5 runs (56 to 140 atoms): 69 to 667 s each on 16 vCPUs (AMD EPYC, Intel Xeon).", "r²SCAN+rVV10 levels of a slab (140 atoms): 167 s on 16 vCPUs (AMD EPYC)."]}